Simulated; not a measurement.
{"formula": "ScAlTeO6", "space_group": "P-31c", "property": "lattice thermal conductivity", "of": {"temperature_K": 300}, "method": {"name": "the phonons' Boltzmann equation with three-phonon, four-phonon and isotope scattering, and wave-like tunnelling between branches, on forces from r²SCAN", "program": "The DFT code, phono3py 4.13 and FourPhonon 1.3, with our own scripts for the force constants", "known_error": "In our test of r²SCAN near 300 K on 44 crystals that are bonded in three dimensions, it lay typically 13% above single crystals' measured values and 50% above polycrystals', and one in ten was off by a factor of 2."}, "notes": ["The conductivity is a mean over directions, for the perfect lattice as it is at 0 K, whether or not that survives to this temperature.", "The force constants were fitted to the forces in 78 randomly displaced supercells, with Born charges found by perturbation theory with r²SCAN.", "The strongest bonds set the cubic forces' share, which says little of a loosely held atom.", "The carriers' medians are weighted by the heat that each mode carries, and that of the free path needn't be the product of the other two. These medians follow whichever modes still carry the heat, so more scattering can raise them.", "Branches are counted from the lowest at each wavevector.", "The phonons' mesh has 405 wavevectors, and a listed mode's share of the heat is that of all its equivalent wavevectors together. The modes nearest Γ also stand for the longer waves that the mesh misses, so their shares, and those of the lowest frequencies, depend on the mesh.", "Tunnelling between branches is in the conductivity, and is left out of the shares of the heat and of the medians.", "The crystal is taken as perfectly ordered, and any mixing of its elements on one kind of site, as in a solid solution, would usually lower the conductivity, and greatly if their masses differ widely.", "Wavevectors q are in the reciprocal axes of the conventional cell.", "The values leave out spin–orbit coupling.", "The remaining notes are on the crystal's structure and ground state.", "The gap in r²SCAN is typically 20 to 30% too narrow, by our tests."], "structure": {"cell": {"a": 4.957, "c": 9.149}, "sites": [["Sc", "2b", 0, 0, 0], ["Al", "2c", "1/3", "2/3", 0.25], ["Te", "2d", "2/3", "1/3", 0.25], ["O", "12i", 0.0026, 0.355, 0.1361]], "relaxed_in": "r²SCAN", "starting_structure": "a calculated one from the Alexandria database"}, "values": {"conductivity_W_per_m_K": 13, "conductivity_by_axis_W_per_m_K": {"a": 14, "b": 14, "c": 11}, "isotopically_pure_conductivity_W_per_m_K": 13, "conductivity_in_100_nm_grains_W_per_m_K": 8.1, "conductivity_by_axis_within_one_100_nm_grain_W_per_m_K": {"a": 8.9, "b": 8.9, "c": 6.5}, "frequency_below_which_heat_is_carried_in_100_nm_grains_cm-1": {"50%": 120, "90%": 302}, "percent_of_heat_by_the_lowest_three_branches_in_100_nm_grains": 53, "lattice_thermal_diffusivity_mm2_per_s": 4.9, "isochoric_heat_capacity_MJ_per_m3_K": 2.66, "heat_carriers": {"median_free_path_nm": 47, "median_speed_km_per_s": 4.0, "median_lifetime_ps": 11, "percent_of_heat_capacity_that_carries_half_the_heat": 1.1}, "frequency_below_which_heat_is_carried_cm-1": {"50%": 89, "90%": 257}, "percent_of_heat_by_frequency_cm-1": {"0 to 50": 18, "50 to 100": 36, "100 to 150": 24, "150 to 200": 8, "200 to 250": 3, "250 to 300": 4, "300 to 350": 2, "over 350": 4}, "percent_of_heat_by_branch": {"1": 25, "2": 19, "3": 23, "4": 5, "5": 8, "6": 5, "7 to 54": 14}, "modes_that_carry_the_most_heat": [{"branch": 3, "at": "q = (1/9, 0, 0)", "equivalent_wavevectors": 6, "frequency_cm-1": 72, "speed_km_per_s": 8.2, "lifetime_ps": 28, "percent_of_heat": 8.6}, {"branch": 1, "at": "q = (1/9, 0, 1/5)", "equivalent_wavevectors": 12, "frequency_cm-1": 47, "speed_km_per_s": 4.1, "lifetime_ps": 58, "percent_of_heat": 7.3}, {"branch": 3, "at": "q = (1/9, 0, 1/5)", "equivalent_wavevectors": 12, "frequency_cm-1": 88, "speed_km_per_s": 7.4, "lifetime_ps": 12, "percent_of_heat": 4.9}, {"branch": 2, "at": "q = (1/9, 0, 1/5)", "equivalent_wavevectors": 12, "frequency_cm-1": 51, "speed_km_per_s": 4.5, "lifetime_ps": 23, "percent_of_heat": 3.6}, {"branch": 1, "at": "q = (1/9, 0, 0)", "equivalent_wavevectors": 6, "frequency_cm-1": 37, "speed_km_per_s": 4.2, "lifetime_ps": 42, "percent_of_heat": 3.4}, {"branch": 3, "at": "q = (0, 0, 1/5)", "equivalent_wavevectors": 2, "frequency_cm-1": 50, "speed_km_per_s": 6.7, "lifetime_ps": 48, "percent_of_heat": 3.0}, {"branch": 2, "at": "q = (1/9, 0, 0)", "equivalent_wavevectors": 6, "frequency_cm-1": 42, "speed_km_per_s": 4.9, "lifetime_ps": 24, "percent_of_heat": 2.7}, {"branch": 1, "at": "q = (1/9, 0, 2/5)", "equivalent_wavevectors": 12, "frequency_cm-1": 68, "speed_km_per_s": 3.8, "lifetime_ps": 25, "percent_of_heat": 2.1}], "heat_capacity_weighted_anharmonic_linewidth_percent_of_frequency": 0.86, "cubic_forces_at_classical_thermal_displacements_percent_of_harmonic": 12, "four_phonon_percent_of_heat_carrying_phonons_scattering": 2, "tunnelling_percent_of_conductivity": 2}, "ground_state": {"method": "r²SCAN", "program": "dft", "energy_above_hull_meV_per_atom": 24, "magnetic_order": "none"}, "notes_on_the_results": {"notes": ["The conductivity would be 2% higher without four-phonon scattering, and 1% higher in the relaxation-time approximation.", "Our own correction for the longest sound waves, which phono3py's mesh samples poorly, gives 14% of the conductivity.", "The grains' walls are taken to scatter every phonon. The conductivity in grains includes 0.31 W/(m K) of tunnelling, which was calculated again with the walls' scattering added to the modes' widths. The values by axis within one grain include tunnelling.", "By the fitted force constants, the lowest optical mode at Γ is 125 cm⁻¹, moving the atoms mostly perpendicular to c, with 56% of its kinetic energy on Te, 34% on O and 11% on Al; and the lowest mode of the waves that double the cell, at A, is 79 cm⁻¹, moving the atoms mostly perpendicular to c, with 46% of its kinetic energy on Te, 32% on O and 12% on Sc. A mode can be low because its atoms are heavy, so these shares needn't show which atom is held most loosely.", "A separate calculation of its harmonic spectrum, by frozen waves, found no imaginary mode at its own wavevectors."]}, "run_times": {"this_property": ["Drawing of randomly displaced supercells: 2 s on 4 vCPUs (Intel Xeon).", "r²SCAN single point, 66 runs: from 9 s (72 atoms, 6 k-points) to 18 s (90 atoms, 2×2×2 k-mesh) on 16 vCPUs (AMD EPYC), summing to 13 min.", "r²SCAN single point, 16 runs (54 atoms): from 16 s (6 k-points) to 23 s (2×2×2 k-mesh) on 4 vCPUs (AMD EPYC), summing to 5.2 min.", "r²SCAN DFPT permittivity and Born charges with their ground state (18 atoms, 75 k-points, further k-points of its own for the field's response): 13 s on 16 vCPUs (AMD EPYC).", "phono3py and FourPhonon, phonon Boltzmann transport with three-phonon scattering and randomly sampled four-phonon processes, after a fit of force constants to given forces (18 atoms, 405 three-phonon q-points): 4.0 min on 16 vCPUs (AMD EPYC).", "Together these used 4.9 vCPU-hours."]}}